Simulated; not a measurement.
{"formula": "Cs5OsO6", "space_group": "C2/m", "property": "altermagnetism and spin splitting", "method": {"name": "r²SCAN", "program": "dft", "known_error": "Its classing of a given order agreed with a second analysis for all 137 antiferromagnets in our tests, so it is as sure as the calculated order and structure."}, "notes": ["These values belong to the calculated collinear order, which may well not be the real one, and another order would have others.", "The values leave out spin–orbit coupling.", "The remaining notes are on the crystal's structure and ground state.", "The ground state's two gaps alone don't show whether spin–orbit coupling has inverted the bands.", "The magnetic orders were compared without spin–orbit coupling, which is strong on Os, and can change which is lowest.", "r²SCAN can choose the wrong magnetic order, or give one to a crystal that really has none."], "caution": "The crystal's structure or ground state is in some doubt; see the notes after the results.", "structure": {"cell": {"a": 6.956, "b": 12.065, "c": 6.699, "beta": 110.47}, "sites": [["Cs", "2a", 0, 0, 0], ["Cs", "4g", 0, 0.3374, 0], ["Cs", "4h", 0, 0.1676, 0.5], ["Os", "2d", 0, 0.5, 0.5], ["O", "4i", 0.3351, 0, 0.6805], ["O", "8j", 0.1701, 0.3885, 0.6734]], "relaxed_in": "r²SCAN", "starting_structure": "a calculated one, made by putting other elements into a structure from the Materials Project or the Crystallography Open Database and relaxing it with the learned potential PET-OMat"}, "values": {"is_altermagnet": false, "largest_spin_moment_within_a_sphere_μB": 0.41}, "ground_state": {"method": "r²SCAN", "program": "dft", "energy_above_hull_meV_per_atom": 2, "magnetic_order": "antiferromagnetic"}, "notes_on_the_results": {"notes": ["In the calculated order, spins are opposed in all of the Os–Os pairs at 6.70 Å and in 2/3 at 6.96 Å. The real crystal's pattern can be another.", "It isn't an altermagnet, since a translation takes one spin's atoms to the other's, which makes the two spins' bands the same at every k-point. None of the orders that were searched is one.", "The remaining notes are on the crystal's structure and ground state.", "Without a U, the gap in r²SCAN of a compound with moments on an open d shell can be several times too narrow."]}}